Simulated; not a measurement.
{"formula": "Tl3BiI4Br2", "space_group": "C2", "property": "electric field gradients and quadrupole couplings", "method": {"name": "r²SCAN+rVV10", "program": "dft", "known_error": "In our tests on 74 crystals, 83 quadrupole couplings of various elements lay typically 10% from the measured ones, and within 25% four times in five, though small ones can be far off."}, "notes": ["The gradients are for atoms at rest. Vzz is the tensor's principal value of largest size. A coupling is the size of eQVzz/h, for the isotope's tabulated quadrupole moment Q (Stone, IAEA, INDC(NDS)-0833, 2021, and for Bi arXiv:2503.19488). A site's number counts its element's sites in the structure's order. The gradients are calculated with harder PAW data than usual, which can change the gradients at elements other than Bi by about a tenth.", "Spin–orbit coupling is left out, which can move the gradients at and beside Tl, Bi and I. In our tests it moved some heavy elements' by next to nothing, and Bi's in Bi₂Se₃ by over half.", "The remaining notes are on the crystal's structure and ground state.", "Without spin–orbit coupling, the gap in r²SCAN+rVV10 of a compound of Pb, Bi or Po can be far wider than the real one, as it is in PbTe and Bi₂Te₃.", "With spin–orbit coupling a gap in r²SCAN+rVV10 is usually too narrow, so it needn't be nearer the real one than the gap without."], "caution": "Some of these results are doubtful; see the notes after them.", "structure": {"cell": {"a": 8.068, "b": 14.444, "c": 7.711, "beta": 109.34}, "sites": [["Tl", "2a", 0, 0, 0], ["Tl", "2a", 0, 0.3485, 0], ["Tl", "2b", 0, 0.8522, 0.5], ["Bi", "2a", 0, 0.676, 0], ["I", "4c", 0.233, 0.6741, 0.7502], ["I", "4c", 0.2319, 0.533, 0.2665], ["Br", "4c", 0.224, 0.8181, 0.2269]], "relaxed_in": "r²SCAN+rVV10", "starting_structure": "a calculated one, made by putting other elements into a structure from the Materials Project or the Crystallography Open Database and relaxing it with the learned potential PET-OMat"}, "values": {"sites": {"Tl1": {"Vzz_1e21_V_per_m2": 5.11, "asymmetry": 0.49}, "Tl2": {"Vzz_1e21_V_per_m2": 5.27, "asymmetry": 0.69}, "Tl3": {"Vzz_1e21_V_per_m2": -3.13, "asymmetry": 0.8}, "Bi": {"Vzz_1e21_V_per_m2": -7.76, "asymmetry": 0.15, "Vzz_axis": "towards a neighbouring I", "isotope": "209Bi", "quadrupole_coupling_size_MHz": 79.2, "highest_NQR_line_MHz": 13.2}, "I1": {"Vzz_1e21_V_per_m2": 25.4, "asymmetry": 0.74, "isotope": "127I", "quadrupole_coupling_size_MHz": 423, "highest_NQR_line_MHz": 117}, "I2": {"Vzz_1e21_V_per_m2": 36.6, "asymmetry": 0.1, "isotope": "127I", "quadrupole_coupling_size_MHz": 608, "highest_NQR_line_MHz": 182}, "Br": {"Vzz_1e21_V_per_m2": 16.4, "asymmetry": 0.51, "isotope": "79Br", "quadrupole_coupling_size_MHz": 123, "highest_NQR_line_MHz": 63.9}}}, "ground_state": {"method": "r²SCAN+rVV10", "program": "dft", "energy_above_hull_meV_per_atom": 56, "magnetic_order": "none"}, "notes_on_the_results": {"notes": ["By Löwdin's projections, Bi's p orbital along the axis of Vzz holds 0.76 electrons, and the two across it 0.71 each on average. These counts move charge from anions to cations, so they compare only between sites with like neighbours, and to about 0.03 electron. In our tests an imbalance of under 0.2 electron followed the gradient poorly.", "Where the asymmetry is near 1, Vzz's sign and axis say little."]}, "run_times": {"this_property": ["r²SCAN+rVV10 single point with electric field gradients (10 atoms, 96 k-points, 800 eV cutoff): 45 s on 16 vCPUs (Intel Xeon).", "r²SCAN+rVV10 single point (10 atoms, 96 k-points): 30 s on 16 vCPUs (Intel Xeon).", "Together these used 20 vCPU-minutes."]}}